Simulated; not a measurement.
{"formula": "SrLaAl3O7", "space_group": "Cmm2", "property": "lattice thermal conductivity", "of": {"temperature_K": 300}, "method": {"name": "the phonons' Boltzmann equation with three-phonon, four-phonon and isotope scattering, and wave-like tunnelling between branches, on forces from r²SCAN", "program": "The DFT code, phono3py 4.13 and FourPhonon 1.3, with our own scripts for the force constants", "known_error": "In our test of r²SCAN near 300 K on 44 crystals that are bonded in three dimensions, it lay typically 13% above single crystals' measured values and 50% above polycrystals', and one in ten was off by a factor of 2."}, "notes": ["The crystal is taken as perfectly ordered, and any mixing of its elements on one kind of site, as in a solid solution, would usually lower the conductivity, and greatly if their masses differ widely.", "The conductivity is a mean over directions, for the perfect lattice as it is at 0 K, whether or not that survives to this temperature.", "The force constants were fitted to the forces in 70 randomly displaced supercells, with Born charges found by perturbation theory with r²SCAN.", "The strongest bonds set the cubic forces' share, which says little of a loosely held atom.", "The carriers' medians are weighted by the heat that each mode carries, and that of the free path needn't be the product of the other two. These medians follow whichever modes still carry the heat, so more scattering can raise them.", "Branches are counted from the lowest at each wavevector.", "The phonons' mesh has 162 wavevectors, and a listed mode's share of the heat is that of all its equivalent wavevectors together. The modes nearest Γ also stand for the longer waves that the mesh misses, so their shares, and those of the lowest frequencies, depend on the mesh.", "Tunnelling between branches is in the conductivity, and is left out of the shares of the heat and of the medians.", "An element's sites are numbered in the order in which the structure lists them.", "Wavevectors q are in the reciprocal axes of the conventional cell.", "The remaining notes are on the crystal's structure and ground state.", "The gap in r²SCAN is typically 20 to 30% too narrow, by our tests."], "structure": {"cell": {"a": 11.126, "b": 11.202, "c": 5.23}, "sites": [["Sr", "4d", 0.161, 0, 0], ["La", "4e", 0, 0.3363, 0.0176], ["Al", "4c", 0.25, 0.25, 0.5092], ["Al", "4d", 0.357, 0, 0.547], ["Al", "4e", 0, 0.1431, 0.4715], ["O", "2a", 0, 0, 0.3463], ["O", "2b", 0, 0.5, 0.6904], ["O", "4d", 0.3664, 0, 0.215], ["O", "4e", 0, 0.1496, 0.8021], ["O", "8f", 0.1238, 0.2134, 0.3189], ["O", "8f", 0.2082, 0.3742, 0.6951]], "relaxed_in": "r²SCAN", "starting_structure": "a calculated one from the Materials Project"}, "values": {"conductivity_W_per_m_K": 3.2, "conductivity_by_axis_W_per_m_K": {"a": 3.0, "b": 3.4, "c": 3.4}, "isotopically_pure_conductivity_W_per_m_K": 3.2, "conductivity_in_100_nm_grains_W_per_m_K": 2.4, "conductivity_by_axis_within_one_100_nm_grain_W_per_m_K": {"a": 2.4, "b": 2.6, "c": 2.1}, "frequency_below_which_heat_is_carried_in_100_nm_grains_cm-1": {"50%": 71, "90%": 404}, "percent_of_heat_by_the_lowest_three_branches_in_100_nm_grains": 56, "lattice_thermal_diffusivity_mm2_per_s": 1.5, "isochoric_heat_capacity_MJ_per_m3_K": 2.18, "heat_carriers": {"median_free_path_nm": 29, "median_speed_km_per_s": 3.2, "median_lifetime_ps": 10, "percent_of_heat_capacity_that_carries_half_the_heat": 0.5}, "frequency_below_which_heat_is_carried_cm-1": {"50%": 54, "90%": 348}, "percent_of_heat_by_frequency_cm-1": {"0 to 50": 45, "50 to 100": 29, "100 to 150": 4, "150 to 200": 4, "200 to 250": 2, "250 to 300": 3, "300 to 350": 3, "350 to 400": 3, "400 to 450": 3, "over 450": 4}, "percent_of_heat_by_branch": {"1": 16, "2": 38, "3": 15, "4": 3, "5": 2, "6": 1, "7 to 72": 25}, "modes_that_carry_the_most_heat": [{"branch": 3, "at": "q = (0, 0, 1/9)", "equivalent_wavevectors": 2, "frequency_cm-1": 47, "speed_km_per_s": 6.5, "lifetime_ps": 33, "percent_of_heat": 10.5}, {"branch": 2, "at": "q = (0, 1/3, 1/9)", "equivalent_wavevectors": 4, "frequency_cm-1": 45, "speed_km_per_s": 3.5, "lifetime_ps": 29, "percent_of_heat": 6.8}, {"branch": 2, "at": "q = (1/3, 0, 1/9)", "equivalent_wavevectors": 4, "frequency_cm-1": 46, "speed_km_per_s": 3.4, "lifetime_ps": 30, "percent_of_heat": 6.5}, {"branch": 2, "at": "q = (0, 1/3, 0)", "equivalent_wavevectors": 2, "frequency_cm-1": 35, "speed_km_per_s": 3.4, "lifetime_ps": 35, "percent_of_heat": 4.8}, {"branch": 2, "at": "q = (1/3, 0, 0)", "equivalent_wavevectors": 2, "frequency_cm-1": 36, "speed_km_per_s": 3.2, "lifetime_ps": 29, "percent_of_heat": 3.7}, {"branch": 2, "at": "q = (1/3, 1/3, 0)", "equivalent_wavevectors": 4, "frequency_cm-1": 54, "speed_km_per_s": 3.1, "lifetime_ps": 16, "percent_of_heat": 3.1}, {"branch": 2, "at": "q = (1/3, 1/3, 1/9)", "equivalent_wavevectors": 8, "frequency_cm-1": 58, "speed_km_per_s": 3.0, "lifetime_ps": 9.7, "percent_of_heat": 3.0}, {"branch": 1, "at": "q = (0, 1/3, 0)", "equivalent_wavevectors": 2, "frequency_cm-1": 34, "speed_km_per_s": 3.5, "lifetime_ps": 16, "percent_of_heat": 2.4}], "heat_capacity_weighted_anharmonic_linewidth_percent_of_frequency": 2.3, "cubic_forces_at_classical_thermal_displacements_percent_of_harmonic": 15, "four_phonon_percent_of_heat_carrying_phonons_scattering": 11, "tunnelling_percent_of_conductivity": 18}, "ground_state": {"method": "r²SCAN", "program": "dft", "energy_above_hull_meV_per_atom": 2, "magnetic_order": "none"}, "notes_on_the_results": {"notes": ["The conductivity would be 18% higher without four-phonon scattering, and unchanged in the relaxation-time approximation.", "Our own correction for the longest sound waves, which phono3py's mesh samples poorly, gives 16% of the conductivity.", "The grains' walls are taken to scatter every phonon. The conductivity in grains includes 0.57 W/(m K) of tunnelling, which was calculated again with the walls' scattering added to the modes' widths. The values by axis within one grain include tunnelling.", "Tunnelling isn't calculated again for the mean values without four-phonon scattering and with one isotope of each element, but is held at 0.57 W/(m K).", "By the fitted force constants, the lowest optical mode at Γ is 69 cm⁻¹, with 66% of its kinetic energy on La and 29% on Sr; and the lowest mode of the waves that double the cell, at q = (1/2, 1/2, 0), is 57 cm⁻¹, with 36% of its kinetic energy on La, 28% on O (10% on O6), 24% on Sr and 12% on Al. A mode can be low because its atoms are heavy, so these shares needn't show which atom is held most loosely.", "A separate calculation of its harmonic spectrum, by frozen waves, found no imaginary mode at its own wavevectors."]}, "run_times": {"this_property": ["Drawing of randomly displaced supercells: 3 s on 4 vCPUs (AMD EPYC).", "r²SCAN single point, 74 runs: from 6 s (72 atoms, 4 k-points) to 34 s (120 atoms, 2×2×2 k-mesh) on 16 vCPUs (AMD EPYC), summing to 15 min.", "r²SCAN DFPT permittivity and Born charges with their ground state (24 atoms, 24 k-points, further k-points of its own for the field's response): 33 s on 4 vCPUs (Intel Xeon 6975P-C).", "phono3py and FourPhonon, phonon Boltzmann transport with three-phonon scattering and randomly sampled four-phonon processes, after a fit of force constants to given forces (24 atoms, 162 three-phonon q-points): 6.3 min on 16 vCPUs (AMD EPYC).", "Together these used 5.8 vCPU-hours."]}}